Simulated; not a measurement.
{"formula": "Zr6NiZn5", "space_group": "Immm", "property": "magnetocrystalline anisotropy and orbital moments", "method": {"name": "r²SCAN with spin–orbit coupling, in the projected form, by second variation, summed by tetrahedra", "program": "dft", "known_error": "On 20 ferromagnetic metals in our tests, given their measured structures and orders, it had the measured easy direction for 16 and the anisotropy constant within a factor of two for 10, but another order can reverse its sign. r²SCAN has no unique form for spins that can tilt. On 60 random magnets with small cells, in the DFT code but with smearing, older PAW data and coarser k-meshes, the spin–orbit part in its multicollinear form, which we trust less, differed from the projected form's by a median of 21%, and had the other sign for 6. In the projected form, second variation came within 10% of self-consistent runs for 56 of the 58 of those that had both."}, "notes": ["The anisotropy is for 0 K, and includes the dipolar energy. We haven't tested the orbital moments against measurements.", "An element's sites are numbered as they come in the structure.", "The remaining notes are on the crystal's structure and ground state.", "r²SCAN can give a metal moments that are too large, or that the real one lacks, and can choose the wrong order."], "caution": "The crystal's structure or ground state is in some doubt; see the notes after the results.", "structure": {"cell": {"a": 4.676, "b": 6.622, "c": 14.007}, "sites": [["Zr", "4g", 0, 0.244, 0], ["Zr", "8l", 0, 0.2533, 0.3362], ["Ni", "2b", 0, 0.5, 0.5], ["Zn", "2c", 0.5, 0.5, 0], ["Zn", "4i", 0, 0, 0.1706], ["Zn", "4j", 0.5, 0, 0.333]], "relaxed_in": "r²SCAN", "starting_structure": "a calculated one from the Alexandria database"}, "values": {"anisotropy_constant_MJ_per_m3": 0.025, "anisotropy_energy_meV_per_magnetic_atom": 0.034, "easy_axis": "c", "direction_is_clear_of_the_k_point_error": true, "spin_magnetisation_T": 0.1, "orbital_moments_μB": {"spins along c": {"Zr1": -0.007, "Zr2": -0.003, "Ni": 0.063}, "spins along a": {"Zr1": -0.007, "Zr2": -0.002, "Ni": 0.063}}}, "ground_state": {"method": "r²SCAN", "program": "dft", "energy_above_hull_meV_per_atom": 45, "magnetic_order": "ferromagnetic", "kind_of_order_is_decided_in_this_method": false}, "notes_on_the_results": {"notes": ["Spin–orbit coupling is added to the collinear state by second variation. In r²SCAN the spin moments within atomic spheres are Zr1 0.19, Zr2 0.06, Ni 0.87 μB.", "The easiest direction is c. Spins along a cost 0.0337 meV per magnetic atom more, and along b, the hardest, 0.0339. The barrier between the first two is K = 0.0249 MJ/m³, to within about 0.0056 from the k-points and how they are summed.", "In meV per magnetic atom, the energy along a less that along c is made of +0.0356 from spin–orbit coupling in second variation with smearing, +0.0023 from removing the smearing and −0.0043 from the dipolar fields between the atoms (without a sample's shape). Half the change in each element's spin–orbit energy is Zr +0.0263, Ni +0.0143, Zn −0.0051. That splits what two elements cause together equally between them, and would add up to the first part if second order were exact.", "Orbital moments are means over a site's atoms, projected on orthogonalised (Löwdin) atomic orbitals, in second variation, and positive where parallel to the atom's spin.", "The anisotropy field 2|K|/M would be 0.60 T and the hardness 1.70, but no field, magnetic hardness or energy product is given as a value where μ₀M is under 0.2 T.", "The dipolar part is summed over the spin density of the run without spin–orbit coupling. It leaves out each atom's field on itself, taking an atom to be all the points that lie nearest to it. With touching spheres as the atoms, it would be −0.0044 meV per magnetic atom, in place of −0.0043.", "In its projected form, r²SCAN sees the spin density only along the direction that is being tested, so a tilt of the spins away from that direction has no exchange field.", "The finest k-mesh has 1,944 points. The directions' energies are summed on it by tetrahedra, which have no smearing but converge more slowly with the k-mesh. The density, the spin and orbital moments and the elements' shares have a Gaussian smearing of 0.1 eV. The PAW data and the cutoff, of 528 eV, are the defaults of the DFT code.", "The remaining notes are on the crystal's structure and ground state.", "The magnetic order is undecided, since the lowest states are too close to rank with confidence."]}, "run_times": {"this_property": ["r²SCAN single point (12 atoms, 243 k-points, spin-polarised): 27 s on 8 vCPUs (Intel Xeon).", "NumPy and SciPy, dipolar sum over the spin density: 5 s on 8 vCPUs (Intel Xeon).", "r²SCAN single point with force-theorem magnetic anisotropy, continued from the converged state (12 atoms, 243 k-points, 1,944-point k-mesh for the non-self-consistent bands, spin-polarised): 3.3 min on 8 vCPUs (Intel Xeon).", "Together these used 31 vCPU-minutes."]}}